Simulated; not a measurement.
{"formula": "SrPt2Al5", "space_group": "Immm", "property": "electric field gradients and quadrupole couplings", "method": {"name": "r²SCAN", "program": "dft", "known_error": "These runs use's own PAW data, which differ from the ground state's."}, "notes": ["The gradients are for atoms at rest. Vzz is the tensor's principal value of largest size. A coupling is the size of eQVzz/h, for the isotope's tabulated quadrupole moment Q (Stone, IAEA, INDC(NDS)-0833, 2021). A site's number counts its element's sites in the structure's order.", "Spin–orbit coupling is left out, which can move the gradients at and beside Pt. In our tests it moved some heavy elements' by next to nothing, and Bi's in Bi₂Se₃ by over half.", "We haven't compared a gradient at Pt with measurement, so the known error doesn't cover it."], "caution": "Some of these results are doubtful; see the notes after them.", "structure": {"cell": {"a": 4.112, "b": 7.338, "c": 10.077}, "sites": [["Sr", "2a", 0, 0, 0], ["Pt", "4j", 0.5, 0, 0.2629], ["Al", "2d", 0.5, 0, 0.5], ["Al", "8l", 0, 0.189, 0.3419]], "relaxed_in": "r²SCAN", "starting_structure": "a calculated one, made by putting other elements into a structure from the Materials Project or the Crystallography Open Database and relaxing it with the learned potential PET-OMat"}, "values": {"sites": {"Sr": {"Vzz_1e21_V_per_m2": 7.98, "asymmetry": 0.27, "isotope": "87Sr", "quadrupole_coupling_size_MHz": 58.9, "highest_NQR_line_MHz": 9.75}, "Pt": {"Vzz_1e21_V_per_m2": 1.79, "asymmetry": 0.4, "Vzz_axis": "along a"}, "Al1": {"Vzz_1e21_V_per_m2": -5.79, "asymmetry": 0.09, "isotope": "27Al", "quadrupole_coupling_size_MHz": 20.5, "highest_NQR_line_MHz": 6.14}, "Al2": {"Vzz_1e21_V_per_m2": 1.95, "asymmetry": 0.87, "isotope": "27Al", "quadrupole_coupling_size_MHz": 6.91, "highest_NQR_line_MHz": 1.87}}}, "ground_state": {"method": "r²SCAN", "program": "dft", "energy_above_hull_meV_per_atom": 15, "magnetic_order": "none"}, "notes_on_the_results": {"notes": ["At Pt, a coarser mesh of k-points changes the gradient by 8%.", "By Löwdin's projections in the DFT code, Pt's d orbitals hold 9.03 electrons, and dxy + dx²−y² − (dxz + dyz)/2 − dz² is −0.02, with z along the axis of Vzz. These counts move charge from anions to cations, so they compare only between sites with like neighbours, and to about 0.03 electron. A positive imbalance makes Vzz more positive, but uneven p orbitals, which aren't counted, often outweigh it.", "The gradient at Pt is what is left of large parts that cancel.", "At Sr, Al1 and Al2, a coarser mesh of k-points may change the gradient by up to a quarter, or by 0.04 × 10²¹ V/m² where it is small.", "Where the asymmetry is near 1, Vzz's sign and axis say little."]}, "run_times": {"this_property": ["r²SCAN single point with electric field gradients (8 atoms, 2,560 k-points): 32 s on 4 vCPUs (Intel Xeon).", "r²SCAN single point with electric field gradients on a coarser k-mesh as a check (8 atoms, 1,536 k-points): 73 s on 4 vCPUs (Intel Xeon).", "r²SCAN single point (8 atoms, 576 k-points): 14 s on 4 vCPUs (AMD EPYC).", "Together these used 7.9 vCPU-minutes."]}}